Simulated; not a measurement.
{"formula": "Cs2HgSn3Se8", "space_group": "P2_12_12_1", "property": "relaxed structure and ground state", "method": {"name": "r²SCANh", "program": "dft", "in_general": "The crystal is relaxed with density functional theory in a plane-wave PAW code, using r²SCANh, a hybrid of r²SCAN with a tenth of exact exchange, with spin. DFT starts from a learned potential's guess (PET-MAD or PET-OMat) where that lies near the starting structure, and from the starting structure too where the guess goes far. A few collinear magnetic orders are tried wherever a moment survives, and the relaxation keeps the starting symmetry unless such an order lowers it. All this is at 0 K, for perfectly ordered crystals, without zero-point energy, spin–orbit coupling, a Hubbard U or long-range dispersion forces. Here r²SCAN relaxes each crystal first and searches its magnetic orders. r²SCANh then relaxes it again on a coarser k-mesh, and its energy is corrected to the usual mesh by the change that r²SCAN shows between the two. That leaves an error of about 2 meV per atom in an insulator, and up to 20 in a metal. Where both functionals give a crystal no moments and a gap of over 0.15 eV, and r²SCAN shows that the coarser mesh displaces its structure, that is corrected in the same way."}, "values": {"volume_Å3_per_atom": 35.32, "density_g_per_cm3": 4.88, "formation_energy_eV_per_atom": -0.749, "band_gap_eV": 2.13, "least_direct_gap_eV": 2.13, "magnetic_order": "none"}, "structure": {"cell": {"a": 8.048, "b": 13.118, "c": 18.737}, "sites": [["Cs", "4a", 0.2402, 0.1948, 0.1576], ["Cs", "4a", 0.2493, 0.1254, 0.5501], ["Hg", "4a", 0.0186, 0.9996, 0.3474], ["Sn", "4a", 0.013, 0.4775, 0.6533], ["Sn", "4a", 0.2329, 0.4325, 0.9844], ["Sn", "4a", 0.2355, 0.4471, 0.3223], ["Se", "4a", 0.0022, 0.1085, 0.95], ["Se", "4a", 0.0065, 0.1005, 0.739], ["Se", "4a", 0.0248, 0.8809, 0.2305], ["Se", "4a", 0.031, 0.8744, 0.4606], ["Se", "4a", 0.2341, 0.6306, 0.1573], ["Se", "4a", 0.2349, 0.6222, 0.9506], ["Se", "4a", 0.2353, 0.8641, 0.8508], ["Se", "4a", 0.2378, 0.6367, 0.357]], "relaxed_in": "r²SCANh", "starting_structure": "a measured one from the Crystallography Open Database", "before_relaxation": {"space_group": "P2_12_12_1", "cell": {"a": 7.92, "b": 12.666, "c": 18.538}, "sites": [["Cs", "4a", 0.2402, 0.1832, 0.1584], ["Cs", "4a", 0.2488, 0.1242, 0.5498], ["Hg", "4a", 0.0189, 0.9973, 0.3472], ["Sn", "4a", 0.01, 0.4798, 0.6531], ["Sn", "4a", 0.2326, 0.4255, 0.9847], ["Sn", "4a", 0.2382, 0.4464, 0.3223], ["Se", "4a", 0.0059, 0.1164, 0.9496], ["Se", "4a", 0.0127, 0.1059, 0.7381], ["Se", "4a", 0.027, 0.8781, 0.2291], ["Se", "4a", 0.0354, 0.8682, 0.4592], ["Se", "4a", 0.2345, 0.6315, 0.1593], ["Se", "4a", 0.2362, 0.6218, 0.9526], ["Se", "4a", 0.2376, 0.8602, 0.8518], ["Se", "4a", 0.2431, 0.6429, 0.3557]]}}, "measured": ["Measured at an unlisted temperature: a = 7.920 Å, b = 12.666 Å and c = 18.538 Å (Morris et al., Chemistry of Materials, 2013; COD 4001815). The relaxed volume is 6.4% larger. In the measured cell, the relaxed fractional coordinates put every atom within 0.15 Å of its measured place. One Cs atom's nearest Cs in the measured crystal lies at 4.38 Å, and in the relaxed one those two lie 4.66 Å apart. Either the calculation or the measurement may be at fault, since published coordinates are often much less sure than the cell."], "notes_on_the_results": {"notes": ["Relaxed Cs₂HgSn₃Se₈: space group P2_12_12_1, 56 atoms in the primitive cell, 35.32 Å³ per atom, 4.88 g/cm³", "Neighbours: Cs1 has 9 Se at 3.71 to 4.48 Å and 2 Sn at 4.50 and 4.53 Å [2 more Se at 4.64 to 4.67 Å]. Cs2 has 9 Se at 3.74 to 4.15 Å. Hg has 4 Se at 2.66 to 2.69 Å [HgSe₄ tetrahedron, angles 98 to 117°]. Sn1, Sn2 and Sn3 have 4 Se at 2.47 to 2.59 Å [SnSe₄ tetrahedron, angles 96 to 118°]. Se1 and Se6 have 2 Sn at 2.55 to 2.59 Å (84 to 100° apart) and 3 Cs at 3.80 to 4.48 Å. Se2 and Se8 have 2 Sn at 2.54 to 2.59 Å (84 to 98° apart) and 2 Cs at 3.93 to 4.28 Å. Se3 and Se7 have 1 Sn at 2.47 to 2.49 Å, 1 Hg at 2.67 to 2.69 Å (Sn–Se–Hg 96 to 101°) and 2 Cs at 3.71 to 3.86 Å. Se4 has 1 Sn at 2.48 Å, 1 Hg at 2.68 Å (Sn–Se–Hg 96°) and 3 Cs (1 at 3.90, 1 at 4.09 and 1 at 4.22 Å). Se5 has 1 Sn at 2.48 Å, 1 Hg at 2.66 Å (Sn–Se–Hg 105°) and 1 Cs at 3.78 Å. The shortest Sn–Sn distance is 3.43 Å and Hg–Sn 3.84 Å.", "Formation energy: −0.749 eV per atom, from bcc Cs (space group Im-3m), bcc Hg (space group Im-3m; r²SCANh puts this form 12 meV per atom lower than α-Hg), grey Sn (space group Fd-3m) and trigonal Se (space group P3_121).", "Magnetism: no moments.", "r²SCAN had relaxed the crystal to 35.41 Å³ per atom.", "Band gap (r²SCANh): 2.13 eV, direct, at Γ. The valence bands are as high at a point near k = (0, 0.22, 0), to within 0.01 eV. On this structure r²SCAN's gap is 1.60 eV, and direct. Here k is in the reciprocal axes of the conventional cell."]}, "run_times": {"this_calculation": ["The learned potential PET-MAD, first guess at the structure, which DFT may not use (56 atoms): 12 s on 4 vCPUs (AMD EPYC).", "r²SCAN single point, 3 runs (56 atoms): from 52 s (6 k-points, spin-polarised) to 2.0 min (24 k-points) on 16 vCPUs, summing to 4.3 min.", "r²SCAN single point, 2 runs (56 atoms, 2 k-points): 25 to 26 s each on 4 vCPUs (AMD EPYC).", "r²SCAN relaxation, 5 runs (56 atoms): from 42 s (6 k-points, 2 steps) to 3.0 min (24 k-points, 8 steps) on 16 vCPUs, summing to 7.3 min.", "r²SCANh relaxation (56 atoms, 2 k-points, 8 steps): 3.5 min on 32 vCPUs (AMD EPYC).", "r²SCANh single point (56 atoms, 2 k-points): 41 s on 32 vCPUs (AMD EPYC).", "r²SCAN single point with band energies, 2 runs (56 atoms, 6 k-points): 2.3 min (bands at 23 k-points) and 2.7 min (bands at 28 k-points) on 16 vCPUs (Intel Xeon).", "r²SCANh single point with band energies (56 atoms, 4 k-points, bands at 3 k-points): 4.2 min on 32 vCPUs (AMD EPYC).", "Together these used 9.0 vCPU-hours."]}}